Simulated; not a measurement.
{"formula": "Na6Mg(SO4)4", "space_group": "P2_1/c", "property": "lattice thermal conductivity", "of": {"temperature_K": 600}, "method": {"name": "the phonons' Boltzmann equation with three-phonon, four-phonon and isotope scattering, and wave-like tunnelling between branches, on forces from r²SCAN", "program": "The DFT code, phono3py 4.13 and FourPhonon 1.3, with our own scripts for the force constants", "known_error": "In our tests near 300 K, some in PBEsol, crystals that were too anharmonic for this method or had imaginary modes came out at 0.3 to 4 times the measured value."}, "notes": ["An element's sites are numbered in the order in which the structure lists them.", "Wavevectors q are in the reciprocal axes of the conventional cell.", "The remaining notes are on the crystal's structure and ground state.", "The gap in r²SCAN is typically 20 to 30% too narrow, by our tests."], "caution": "Some of these results are doubtful; see the notes after them.", "values": {"conductivity_W_per_m_K": null}, "structure": {"cell": {"a": 9.725, "b": 9.165, "c": 8.131, "beta": 113.27}, "sites": [["Na", "4e", 0.1128, 0.1354, 0.683], ["Na", "4e", 0.3129, 0.5149, 0.9652], ["Na", "4e", 0.4455, 0.6517, 0.5911], ["Mg", "2a", 0, 0, 0], ["S", "4e", 0.1411, 0.6945, 0.2225], ["S", "4e", 0.339, 0.1481, 0.1532], ["O", "4e", 0.0295, 0.685, 0.6554], ["O", "4e", 0.0988, 0.603, 0.3449], ["O", "4e", 0.135, 0.6035, 0.0697], ["O", "4e", 0.1985, 0.0953, 0.1682], ["O", "4e", 0.2918, 0.7429, 0.8159], ["O", "4e", 0.3328, 0.1911, 0.6396], ["O", "4e", 0.355, 0.0839, 0.9964], ["O", "4e", 0.4648, 0.1033, 0.3202]], "relaxed_in": "r²SCAN", "starting_structure": "a measured one from the Crystallography Open Database"}, "ground_state": {"method": "r²SCAN", "program": "dft", "energy_above_hull_meV_per_atom": 0, "magnetic_order": "none"}, "notes_on_the_results": {"notes": ["The conductivity isn't settled, since the calculation gives its phonons a mean width of 19.7% of their frequencies, counting none as over 100%, which is too wide for the method, whose limit is 8%. That width may be the method's error, since the crystal has stiff bonds, with phonons up to 1227 cm⁻¹, and where such bonds swing, as in a molecular ion, this method can overstate four-phonon scattering. Without four-phonon scattering, whose calculated rates are unsure once they are so high, the mean width would be 7.2%. The fitted force constants give no imaginary phonon.", "The solution itself came to 0.82 W/(m K), as a mean over directions. That and the figures below may be far off, and count as no values. In our tests, crystals that were too anharmonic mostly came out at 0.4 to 0.9 times their measured conductivities, but CuI at 4 times. The force constants were fitted to the forces in 70 randomly displaced supercells, with Born charges found by perturbation theory with r²SCAN.", "By direction, the solution came to 0.78 W/(m K) along a, 0.87 along b and 0.79 along c, and its principal values are 0.78, 0.80 and 0.87. The lowest lies 32° from a.", "The heat capacity is 2.93 MJ/(m³ K). In displacements as large as classical thermal motion's, the cubic forces are 20% of the harmonic ones. The strongest bonds set that figure, which says little of a loosely held atom. Over all the modes, most of which carry little heat, the phonons' widths are on average 19.7% of their frequencies, and would be 7.2% without four-phonon scattering. Four-phonon collisions make 45% of the scattering of those that carry the heat.", "Half of the heat is carried by phonons below 44 cm⁻¹, and nine tenths below 305, in a spectrum that reaches 1227 and whose widest gap runs from 645 to 993. Half is carried by free paths of over 1.6 nm, in modes that hold 0.40% of the heat capacity. Half is carried by phonons that are faster than 2.4 km/s, and half by those that live longer than 0.69 ps. These medians follow whichever modes still carry the heat, so more scattering can raise them.", "By frequency, in steps of 100 cm⁻¹ from zero, the shares of the heat are 74, 12, 4, 3, 1, 0 and 2%, with 4% above 700. By branch, counted from the lowest at each wavevector, the first 6 carry 24, 29, 12, 2, 1 and 0%, and the other 156 together 32%.", "These are the 8 modes with the largest shares of the heat on this mesh of 75 wavevectors, each with its number of equivalent wavevectors, its frequency, speed and lifetime, and their joint share: branch 2 at q = (0, 1/5, 0), ×2, 23 cm⁻¹, 3.1 km/s, 3.3 ps, 5.6%; branch 2 at q = (0, 0, 1/5), ×2, 28 cm⁻¹, 3.0 km/s, 2.2 ps, 4.7%; branch 1 at q = (0, 1/5, 1/5), ×4, 32 cm⁻¹, 2.6 km/s, 1.8 ps, 4.7%; branch 2 at q = (1/3, 0, −1/5), ×2, 33 cm⁻¹, 2.8 km/s, 1.9 ps, 4.4%; branch 2 at q = (0, 1/5, 1/5), ×4, 34 cm⁻¹, 2.8 km/s, 1.2 ps, 3.8%; branch 3 at q = (0, 0, 1/5), ×2, 43 cm⁻¹, 4.5 km/s, 0.79 ps, 3.8%; branch 3 at q = (0, 1/5, 0), ×2, 44 cm⁻¹, 5.4 km/s, 0.70 ps, 3.6%; branch 1 at q = (0, 0, 1/5), ×2, 25 cm⁻¹, 2.7 km/s, 1.8 ps, 3.2%. The modes nearest Γ also stand for the longer waves that the mesh misses, so their shares, and those of the lowest frequencies, depend on the mesh. The four-phonon rates are sampled at random, so the lifetime and share of a mode that is scattered mostly that way can be far off.", "It would be 19% higher without four-phonon scattering, the same with one isotope of each element, and the same by relaxation times, which treat every collision as resisting the flow. Tunnelling between modes gives 85% of it, or 0.70 W/(m K), which is left out of the shares of the heat above. Our own correction for the longest sound waves, which phono3py's mesh samples poorly, gives 3% of the conductivity. In grains of 100 nm, whose walls scatter every phonon, it is 0.81 W/(m K), or 99% as much. That includes 0.70 W/(m K) of tunnelling, which was calculated again with the walls' scattering added to the modes' widths. Of the heat in those grains, tunnelling aside, half is carried below 44 cm⁻¹ and nine tenths below 309, and the lowest three branches carry 64%. With tunnelling, the conductivity within such a grain is 0.78 W/(m K) along a, 0.86 along b and 0.78 along c. Tunnelling isn't calculated again for the mean values without four-phonon scattering and with one isotope of each element, but is held at 0.70 W/(m K).", "By the fitted force constants, the lowest optical mode at Γ is 47 cm⁻¹, with 50% of its kinetic energy on O (13% on O7 and 12% on O5), 35% on Na (23% on Na3 and 11% on Na1) and 12% on S; and the lowest mode of the waves that double the cell, at q = (0, 1/2, 0), is 43 cm⁻¹, with 47% of its kinetic energy on O, 30% on Na (19% on Na3) and 20% on S (11% on S2). A mode can be low because its atoms are heavy, so these shares needn't show which atom is held most loosely.", "At 600 K its phonons are strongly damped. Heat then also shifts their frequencies, which is left out, and can change the value by a third or more. The widths and the four-phonon share may be too high, and the conductivity too low, since the crystal has stiff bonds, with phonons up to 1227 cm⁻¹, and where such bonds swing, as in a molecular ion, this method can overstate four-phonon scattering.", "A separate calculation of its harmonic spectrum, by frozen waves, found no imaginary mode at its own wavevectors."]}, "run_times": {"this_property": ["Drawing of randomly displaced supercells: 12 s on 4 vCPUs (AMD EPYC).", "r²SCAN single point, 74 runs: from 8 s (162 atoms, 2 k-points) to 2.3 min (270 atoms, 4 k-points) on 16 vCPUs, summing to 35 min.", "r²SCAN DFPT permittivity and Born charges with their ground state (54 atoms, 16 k-points, further k-points of its own for the field's response): 55 s on 16 vCPUs (Intel Xeon).", "phono3py and FourPhonon, phonon Boltzmann transport with three-phonon scattering and randomly sampled four-phonon processes, after a fit of force constants to given forces (54 atoms, 75 three-phonon q-points): 20 min on 16 vCPUs (AMD EPYC).", "Together these used 15 vCPU-hours."]}}